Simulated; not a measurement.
{"series": "surface segregation, as the face changes (dopant: S; crystal: Ge; cover: none)", "what_changes": "the face", "about": "These values are gathered from the members' own records, and the series may have further members that aren't given here. A pair of members is compared in the methods that have both. The methods disagree on it if two put it in opposite orders, each by more than any stated margin, and it's otherwise too close to tell if one is within that margin. Signs are counted likewise. A percentage is null where the mean size is within the margin. Agreement between methods doesn't show that they're right.", "quantities": [{"quantity": "the segregation energy from a deep layer to the lowest site in the outermost layer of the atoms that it replaces, with any cover left in place, in eV", "methods_and_checks": ["Plane-wave PAW DFT on slabs in the DFT code, with no zero-point terms. The structures were relaxed with r²SCAN+rVV10, and any other method is a single point on those. This sort of step missed our check against measurements. Against 6 measured segregation enthalpies on Si(001) and Ge(001), r²SCAN+rVV10 was off by 0.29 eV on average (53% of their mean size), and too low in 4. On the same structures the error was 0.30 eV (53%) in HSE06-D3(BJ), 0.26 eV (47%) in rev-vdW-DF2, 0.28 eV (51%) in RPBE. Of 9 differences over 0.3 eV between those cases, r²SCAN+rVV10 had the right sign in 8, and was off by 0.39 eV (72%) on average. The references are all one laboratory's, from growth that may not have reached equilibrium, and no compound was checked. RPBE has no dispersion term, so can put a state that dispersion binds, as it does a large adsorbed molecule, far too high. The methods' agreement is therefore also counted without it. "], "members": [{"member": "(001)-2×1, in a cell of four dimers", "note": "Its own record lists a doubt. On a finer k-mesh, r²SCAN+rVV10 gives -3.03 eV. The program warned of one of its states in HSE06-D3(BJ).", "r²SCAN+rVV10": -2.95, "HSE06-D3(BJ)": -3.21, "rev-vdW-DF2": -2.45, "RPBE": -2.55}, {"member": "(111)-2×2 with adatoms", "note": "Its own record lists a doubt.", "r²SCAN+rVV10": -1.65, "HSE06-D3(BJ)": -1.82, "rev-vdW-DF2": -1.32, "RPBE": -1.39}], "agreement": {"margin": 0.03, "all methods but RPBE": {"on_each_member's_sign": {"agree": 2, "disagree": 0}, "on_each_pair's_order": {"agree": 1, "disagree": 0}}, "all methods": {"on_each_member's_sign": {"agree": 2, "disagree": 0}, "on_each_pair's_order": {"agree": 1, "disagree": 0}}, "HSE06-D3(BJ) against r²SCAN+rVV10": {"on_each_member's_sign": {"agree": 2, "disagree": 0}, "on_each_pair's_order": {"agree": 1, "disagree": 0}, "mean_difference": -0.215, "mean_absolute_difference_as_percent_of_the_mean_size": 9.3, "mean_absolute_difference_in_changes_between_members_as_percent_of_their_mean_size": 6.9}, "rev-vdW-DF2 against r²SCAN+rVV10": {"on_each_member's_sign": {"agree": 2, "disagree": 0}, "on_each_pair's_order": {"agree": 1, "disagree": 0}, "mean_difference": 0.415, "mean_absolute_difference_as_percent_of_the_mean_size": 18.0, "mean_absolute_difference_in_changes_between_members_as_percent_of_their_mean_size": 13.1}, "RPBE against r²SCAN+rVV10": {"on_each_member's_sign": {"agree": 2, "disagree": 0}, "on_each_pair's_order": {"agree": 1, "disagree": 0}, "mean_difference": 0.33, "mean_absolute_difference_as_percent_of_the_mean_size": 14.3, "mean_absolute_difference_in_changes_between_members_as_percent_of_their_mean_size": 10.8}}}, {"quantity": "the segregation energy from a deep layer to the lowest site in the second outermost layer of the atoms that it replaces, with any cover left in place, in eV", "methods_and_checks": ["Plane-wave PAW DFT on slabs in the DFT code, with no zero-point terms. The structures were relaxed with r²SCAN+rVV10, and any other method is a single point on those. This sort of step missed our check against measurements. Against 6 measured segregation enthalpies on Si(001) and Ge(001), r²SCAN+rVV10 was off by 0.29 eV on average (53% of their mean size), and too low in 4. On the same structures the error was 0.30 eV (53%) in HSE06-D3(BJ), 0.26 eV (47%) in rev-vdW-DF2, 0.28 eV (51%) in RPBE. Of 9 differences over 0.3 eV between those cases, r²SCAN+rVV10 had the right sign in 8, and was off by 0.39 eV (72%) on average. The references are all one laboratory's, from growth that may not have reached equilibrium, and no compound was checked. RPBE has no dispersion term, so can put a state that dispersion binds, as it does a large adsorbed molecule, far too high. The methods' agreement is therefore also counted without it. "], "members": [{"member": "(001)-2×1, in a cell of four dimers", "note": "Its own record lists a doubt. On a finer k-mesh, r²SCAN+rVV10 gives -1.54 eV. The program warned of one of its states in HSE06-D3(BJ).", "r²SCAN+rVV10": -1.47, "HSE06-D3(BJ)": -1.67, "rev-vdW-DF2": -1.08, "RPBE": -1.14}, {"member": "(111)-2×2 with adatoms", "note": "Its own record lists a doubt.", "r²SCAN+rVV10": -2.04, "HSE06-D3(BJ)": -2.18, "rev-vdW-DF2": -1.73, "RPBE": -1.87}], "agreement": {"margin": 0.03, "all methods but RPBE": {"on_each_member's_sign": {"agree": 2, "disagree": 0}, "on_each_pair's_order": {"agree": 1, "disagree": 0}}, "all methods": {"on_each_member's_sign": {"agree": 2, "disagree": 0}, "on_each_pair's_order": {"agree": 1, "disagree": 0}}, "HSE06-D3(BJ) against r²SCAN+rVV10": {"on_each_member's_sign": {"agree": 2, "disagree": 0}, "on_each_pair's_order": {"agree": 1, "disagree": 0}, "mean_difference": -0.17, "mean_absolute_difference_as_percent_of_the_mean_size": 9.7, "mean_absolute_difference_in_changes_between_members_as_percent_of_their_mean_size": 10.5}, "rev-vdW-DF2 against r²SCAN+rVV10": {"on_each_member's_sign": {"agree": 2, "disagree": 0}, "on_each_pair's_order": {"agree": 1, "disagree": 0}, "mean_difference": 0.35, "mean_absolute_difference_as_percent_of_the_mean_size": 19.9, "mean_absolute_difference_in_changes_between_members_as_percent_of_their_mean_size": 14.0}, "RPBE against r²SCAN+rVV10": {"on_each_member's_sign": {"agree": 2, "disagree": 0}, "on_each_pair's_order": {"agree": 1, "disagree": 0}, "mean_difference": 0.25, "mean_absolute_difference_as_percent_of_the_mean_size": 14.2, "mean_absolute_difference_in_changes_between_members_as_percent_of_their_mean_size": 28.1}}}]}